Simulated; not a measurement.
{"formula": "Zr2GaBi3", "space_group": "P-4m2", "property": "orbital make-up of the electronic states", "method": {"name": "r²SCAN, with Löwdin's projections of the states", "program": "our DFT code", "known_error": "In our tests on 61 crystals, our DFT code and VASP agreed within 0.05 eV on a centre and 1 point on a share nine times in ten, but another choice of orbitals often changes a share by 10 to 60% of itself, and typically moves a centre by 0.1 eV, or by 0.3 for an early metal's d and 0.7 for a metal's p."}, "notes": ["Our DFT code projects the states on free atoms' orbitals, made orthogonal by Löwdin's method, and our own script averages over energy, so counts and shares are approximate.", "A shell's centre is the mean energy of the middle 80% of its filled states, over all its element's atoms, and its marks are the means around their 10% and 90% points. Its count includes its share of the bonds, so a formally empty shell has one too.", "Energies are from the Fermi level, and states are counted down to −17 eV. A shell may have gaps between its marks, so its centre is a mean and needn't be a level. Weight in a distant band can pull a mark far out, and the centre too.", "Densities of states are of both spins, and are converged to about 5%, except beside narrow peaks and in dips. Those at the Fermi level are averaged over about 0.1 eV, so beside a steep edge they take in its tail.", "The rest of the states lies in shells that aren't named, such as most elements' outer s, or in no orbital, as between the atoms. Most metals' empty p shells aren't projected on, so their neighbours' counts and shares take in part of that weight.", "These states are calculated without spin–orbit coupling, which would split Bi 6p."], "structure": {"cell": {"a": 4.054, "c": 8.933}, "sites": [["Zr", "2g", 0, 0.5, 0.2582], ["Ga", "1a", 0, 0, 0], ["Bi", "1b", 0.5, 0.5, 0], ["Bi", "2g", 0, 0.5, 0.6186]], "relaxed_in": "r²SCAN", "starting_structure": "a calculated one from the Alexandria database"}, "values": {"filled_shells": {"Zr 4d": {"electrons_per_atom": 3.1, "centre_eV": -1.75, "lower_mark_eV": -6.2, "upper_mark_eV": -0.4}, "Ga 4s": {"electrons_per_atom": 1.3, "centre_eV": -5.98, "lower_mark_eV": -9.5, "upper_mark_eV": -2.1}, "Ga 4p": {"electrons_per_atom": 2.2, "centre_eV": null, "lower_mark_eV": null, "upper_mark_eV": -0.6}, "Bi 6s": {"electrons_per_atom": 1.7, "centre_eV": -10.98, "lower_mark_eV": -12.2, "upper_mark_eV": -7.7}, "Bi 6p": {"electrons_per_atom": 3.3, "centre_eV": -2.66, "lower_mark_eV": -5.5, "upper_mark_eV": -0.9}}, "states_at_the_fermi_level_per_eV_per_atom": 0.4, "mean_states_per_eV_per_atom_in_ranges_from_the_fermi_level": {"−1.5 to 0 eV": 0.78, "−0.3 to 0 eV": 0.45, "0 to 0.3 eV": 0.38, "0 to 1.5 eV": 0.36}, "shares_at_the_fermi_level_percent": {"Zr 4d": 51, "Bi 6p": 29, "Ga 4p": 11, "Ga 4s": 3, "Bi 6s": 2, "the rest": 4}, "states_at_the_fermi_level_per_eV_per_atom_of_its_element": {"Zr 4d": 0.61, "Ga 4s": 0.06, "Ga 4p": 0.27, "Bi 6s": 0.018, "Bi 6p": 0.23}}, "ground_state": {"method": "r²SCAN", "program": "our DFT code", "energy_above_hull_meV_per_atom": 49, "magnetic_order": "none"}, "notes_on_the_results": {"notes": ["Part of Ga 4p lies far down, among the s bands, which pull its lower mark down to −10.9 eV, and can pull its centre too, which comes out at −3.13 eV, so neither is given as a value.", "Within 1.5 eV of the Fermi level the density of states, per eV and atom and averaged over about 0.1 eV, is highest (1.33) at −1.40 eV. It stays above half of that from −2.08 to −0.58 eV, which reaches beyond those 1.5 eV. Within 1.5 eV of the Fermi level it is lowest (0.26) at +0.90 eV."]}, "run_times": {"this_property": ["Our DFT code, r²SCAN single point with density of states (6 atoms, 324 k-points, 2,048-point k-mesh for the density of states): 57 s on 4 vCPUs (AMD EPYC)."]}}